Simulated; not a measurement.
{"formula": "TlTaSe3", "space_group": "Pnma", "property": "band gap under pressure", "method": {"name": "r²SCAN+rVV10, from cells of slightly less and more volume with the shape and atoms relaxed, at 0 K", "program": "dft", "known_error": "In our tests of r²SCAN on nine mostly stiff crystals without moments, the gap's dE/d ln V was on average 1.0 eV from the measured one and its dE/dP 7 meV per GPa, though a soft crystal's error per GPa can be many times that."}, "notes": ["The slopes leave out spin–orbit coupling, which can change them."], "caution": "The crystal's structure or ground state is in some doubt; see the notes after the results.", "structure": {"cell": {"a": 9.546, "b": 3.633, "c": 14.813}, "sites": [["Tl", "4c", -0.0225, 0.25, 0.1714], ["Ta", "4c", 0.1627, 0.25, 0.5714], ["Se", "4c", 0.027, 0.25, 0.3996], ["Se", "4c", 0.1825, 0.25, -0.0009], ["Se", "4c", 0.257, 0.25, 0.7197]], "relaxed_in": "r²SCAN+rVV10", "starting_structure": "a calculated one from the Materials Project"}, "values": {"gap_slope_with_pressure_meV_per_GPa": -128, "gap_slope_with_log_volume_eV": 4.41, "least_direct_gap_slope_with_log_volume_eV": 4.09, "hydrostatic_bulk_modulus_GPa": 34.5}, "ground_state": {"method": "r²SCAN+rVV10", "program": "dft", "energy_above_hull_meV_per_atom": 0, "band_gap_eV": 0.36, "band_gap_with_spin_orbit_eV": 0.37, "magnetic_order": "none"}, "notes_on_the_results": {"notes": ["With 1% less and more volume (steps of 0.01 in ln V), and the shape and atoms relaxed, the pressure changes by +0.35 and −0.33 GPa, which is a bulk modulus of 34.5 GPa. Each 1% of volume changes a by 0.47%, b by 0.17% and c by 0.36%.", "The r²SCAN+rVV10 gap changes by −46 meV when squeezed and by +42 meV when stretched, so dE/d ln V is 4.41 eV and dE/dP is −127.9 meV per GPa.", "The least direct gap changes by −42 meV when squeezed and by +40 meV when stretched, so its dE/d ln V is 4.09 eV and its dE/dP is −118.8 meV per GPa.", "The remaining notes are on the crystal's structure and ground state.", "The ground state's band edges weren't searched for again with spin–orbit coupling, so its gap with that may be too wide.", "In r²SCAN+rVV10, a gap as narrow as this crystal's is often half the real one, or less."]}, "run_times": {"this_property": ["r²SCAN+rVV10 relaxation in a fixed cell, 8 runs (20 atoms, 84 k-points): from 20 s (1 step) to 78 s (7 steps) on 16 vCPUs (Intel Xeon), summing to 6.6 min.", "r²SCAN+rVV10 single point with band energies, 3 runs (20 atoms, 60 k-points, bands at 31 k-points): 20 to 29 s each on 16 vCPUs (Intel Xeon), summing to 70 s.", "Together these used 2.1 vCPU-hours."]}}